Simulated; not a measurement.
{"formula": "CaRuO3", "space_group": "P6_322", "property": "electric field gradients and quadrupole couplings", "method": {"name": "r²SCAN", "program": "dft", "known_error": "In our tests on 74 crystals, none a known magnet or with a U, 83 quadrupole couplings lay typically 10% from the measured ones, but small ones can be far off, and in four salts with nearly degenerate d orbitals Fe's Mössbauer splittings were mostly 1.6 to 3 times too large."}, "notes": ["The gradients are for atoms at rest. Vzz is the tensor's principal value of largest size. A coupling is the size of eQVzz/h, for the isotope's tabulated quadrupole moment Q (Stone, IAEA, INDC(NDS)-0833, 2021).", "The gradients are those of the magnetic state, whose order, uneven filling of the orbitals or slight distortion can give a site a gradient or an asymmetry that the structure's symmetry forbids. Where it makes a site's atoms differ, the largest is given. An NQR line leaves out the hyperfine field of that order, which would split it.", "The remaining notes are on the crystal's structure and ground state.", "Without a U, r²SCAN can turn an insulating oxide or halide with moments into a metal.", "r²SCAN can give a metal moments that are too large, or that the real one lacks, and can choose the wrong order."], "caution": "Some of these results are doubtful; see the notes after them.", "values": {"sites": {"Ca": {"Vzz_1e21_V_per_m2": -0.02}, "Ru": {"Vzz_1e21_V_per_m2": 2.92, "asymmetry": 0.08, "isotope": "101Ru", "quadrupole_coupling_size_MHz": 32.5, "highest_NQR_line_MHz": 9.72}, "O": {"Vzz_1e21_V_per_m2": -6.02, "asymmetry": 0.12, "Vzz_axis": "at right angles to c", "isotope": "17O", "quadrupole_coupling_size_MHz": 3.72, "highest_NQR_line_MHz": 1.11}}}, "structure": {"cell": {"a": 5.505, "c": 5.085}, "sites": [["Ca", "2c", "1/3", "2/3", 0.25], ["Ru", "2b", 0, 0, 0.25], ["O", "6g", 0.7191, 0, 0]], "relaxed_in": "r²SCAN", "starting_structure": "a calculated one from the Open Quantum Materials Database"}, "ground_state": {"method": "r²SCAN", "program": "dft", "energy_above_hull_meV_per_atom": 66, "magnetic_order": "antiferromagnetic", "kind_of_order_is_decided_in_this_method": false}, "notes_on_the_results": {"notes": ["Among the atoms of O, Vzz lies along 6 different directions.", "By Löwdin's projections, O's p orbital along the axis of Vzz holds 1.74 electrons, and the two across it 1.59 each on average. These counts move charge from anions to cations, so they compare only between sites with like neighbours, and to about 0.03 electron. In our tests an imbalance of under 0.2 electron followed the gradient poorly.", "At Ca and Ru, a coarser mesh of k-points may change the gradient by up to a quarter, or by 0.04 × 10²¹ V/m² where it is small.", "At Ca the asymmetry comes out as 0.77, and 43Ca's coupling and highest NQR line as 0.016 and 0.003 MHz. Only Vzz is given as a value, and it shows only that the gradient is near zero, since in a metal so small a one may be mostly the k-mesh's noise.", "The remaining notes are on the crystal's structure and ground state.", "The crystal lies 66 meV per atom above another structure of this formula, a measured one (COD 1533864) in space group Pnma.", "The magnetic order is undecided, since the lowest states are too close to rank with confidence.", "The ground state leaves out spin–orbit coupling, which is strong on Ru, and can change or remove the moments, and with them the order and any gap."]}, "run_times": {"this_property": ["r²SCAN single point with electric field gradients, 2 runs (20 atoms, spin-polarised): 60 s (336 k-points) and 1.7 min (720 k-points) on 16 vCPUs (AMD EPYC).", "r²SCAN single point (20 atoms, 500 k-points, spin-polarised): 1.8 min on 16 vCPUs (AMD EPYC).", "Together these used 72 vCPU-minutes."]}}